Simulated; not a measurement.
{"formula": "AgScS2", "space_group": "P-3m1", "property": "point defect", "of": {"defect": "Sc vacancy"}, "method": {"name": "HSE06 supercell at one k-point, with the atoms held where r²SCAN left them after a search in PBEsol, and corrected for its size", "program": "VASP 6.6.1, with our DFT code for the band gap and the permittivities, and pydefect 0.10.1 for the correction"}, "notes": ["Charges from +3 to −3 were calculated, in a supercell of 48 atoms whose images lie 9.8 Å apart. There, at one mean-value k-point, away from Γ, VASP relaxed 40 defect structures with PBEsol, and then, with r²SCAN, the best at each charge that the defect held. A relaxation stops, often at its first step in the second functional, once it is predicted to gain under 4 meV more in the first or 8 meV in the second, and that gain is counted. One that runs out of steps may have up to 50 meV left. The size correction (after Kumagai and Oba) uses a static permittivity of 15 to 30 by axis.", "VASP then ran HSE06 on six of the defect's structures and on the perfect cell, with the atoms held. Those are the states that were stable in r²SCAN or might become so, and the hybrid hasn't tested any other charge. The valence-band top is the perfect cell's highest level, moved by r²SCAN's step from its k-point to the true top, and the gap of 1.9 eV is HSE06's by our DFT code.", "At a charge of −1 or above, the vacancy's holes can bond the anions around it in many ways. So further starting structures brought those anions together, or moved one towards the empty site. The most promising new structures, if any, were also relaxed in r²SCAN, and count where it finds them clearly lower. A still lower one isn't ruled out.", "Only the nearest neighbours are listed, so longer bonds may be left out.", "The remaining notes are on the crystal's structure and ground state.", "r²SCAN puts Cu's and Ag's filled d levels too high, so such a compound's gap is typically 0.6 to 1.1 eV too narrow, and can close."], "caution": "Some of these results are doubtful; see the notes after them.", "values": {"host_band_gap_eV": 1.94, "stable_charges": [1, -3], "further_charges_may_be_stable": true, "transition_levels": [{"charges": "+1/-3", "above_valence_band_eV": 0.37, "below_conduction_band_eV": 1.56}]}, "structure": {"cell": {"a": 3.718, "c": 6.434}, "sites": [["Ag", "1a", 0, 0, 0], ["Sc", "1b", 0, 0, 0.5], ["S", "2d", "1/3", "2/3", 0.2739]], "relaxed_in": "r²SCAN", "starting_structure": "a calculated one from the Open Quantum Materials Database"}, "ground_state": {"method": "r²SCAN", "program": "our DFT code", "energy_above_hull_meV_per_atom": 0, "magnetic_order": "none"}, "notes_on_the_results": {"notes": ["As the Fermi level rises through the gap, the defect's charge goes from +1 to −3. (+1/−3) lies 0.37 eV above the valence-band top and 1.56 eV below the conduction-band bottom. It takes more than one electron at once (negative U), and there the charge 0 lies 0.38 eV higher, −1 lies 0.30 eV higher and −2 lies 0.08 eV higher.", "Counting from the valence-band top, the study from r²SCAN's energies, in the same gap, has (+1/−3) at 0.27 eV.", "At a charge of −3, one Ag atom nearby moves 1.7 Å towards the site, and then has 3 S at 2.42 Å, while one other Ag atom moves 1.7 Å towards the site. At a charge of +1, one S atom nearby moves 1.9 Å towards the site, and then has 2 S at 2.11 Å.", "Another form of this crystal is 4 meV per atom lower, so this one may be unstable to a distortion that this supercell can't hold."], "on_the_method": {"known_error": "This sort of defect wasn't checked systematically, but donors' levels deeper than 0.1 eV were 0.3 eV from measured ones on average, and anion vacancies' 0.5 eV."}}, "run_times": {"this_property": ["Our DFT code, r²SCAN single point (4 atoms, 144 k-points): 7 s on 4 vCPUs (Intel Xeon).", "Our DFT code, HSE06 single point with band energies (4 atoms, 243 k-points, bands at 3 k-points): 30 s on 16 vCPUs (Intel Xeon).", "Our DFT code, r²SCAN single point with band energies (4 atoms, 288 k-points, bands at 4 k-points): 8 s on 4 vCPUs (Intel Xeon).", "Our DFT code, r²SCAN DFPT Γ-point phonons, permittivity and Born charges with their ground state (4 atoms, 243 k-points, further k-points of its own for the field's response): 41 s on 4 vCPUs (AMD EPYC).", "Our DFT code, r²SCAN DFPT Γ-point phonons with their ground state (4 atoms, 972 k-points): 13 s on 16 vCPUs (AMD EPYC).", "pydefect, finite-size charge corrections, 51 runs: 1 to 4 s each on 4 vCPUs, summing to 1.9 min.", "Its runs, timed or not, include those on the perfect crystal, and the semilocal search for the defect's structures."]}}